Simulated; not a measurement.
{"material": "amorphous Si₆₈Al₁₈P₁₄ oxide", "nominal_atomic_percent": {"Al": 6.04, "O": 66.44, "P": 4.7, "Si": 22.82}, "how_its_cells_were_made": "The learned potential PET-MAD-S 1.6 cooled 6 melts of about 100 atoms (starting temperature 4200 to 4500 K) at 92 to 99 K/ps, with its pressure corrected to DFT's, to 45% of their starting temperature, and then to 300 K in a few ps. VASP, in r²SCAN+rVV10 without spin, then relaxed each glass's atoms and volume at 0 K. Springs kept the hot anions from pairing. So fast a quench leaves more disorder than a real glass has, and the composition may really crystallise or unmix.", "cell": "Number 5 of 6. One cell's values scatter about the glass's.", "atoms_in_the_cell": {"Al": 5, "O": 66, "P": 5, "Si": 23}, "structure": {"method": "A learned potential's quench, last relaxed in r²SCAN+rVV10 by our DFT code.", "cubic_cell_side_angstrom": 11.247, "positions_angstrom": {"Al": [[2.74, 3.96, 7.2], [4.27, 6.81, 0.03], [9.37, 9.11, 10.15], [0.78, 2.69, 0.64], [0.94, 6.32, 2.4]], "O": [[0.2, 5.44, 3.7], [4.08, 0.2, 8.73], [8.55, 2.09, 7.02], [10.55, 2.65, 10.92], [0.32, 10.35, 1.49], [2.36, 5.4, 1.93], [3.61, 7.95, 6.04], [9.45, 5.05, 11.08], [9.28, 4.76, 6.62], [1.89, 2.4, 7.17], [4.88, 5.04, 2.85], [8.42, 9.67, 0.26], [5.14, 8.01, 10.38], [7.53, 10.96, 7.01], [9.66, 7.18, 5.46], [4.23, 3.3, 6.73], [2.89, 9.98, 1.35], [6.87, 9.74, 2.57], [9.0, 7.08, 2.91], [0.41, 1.09, 8.78], [3.62, 8.86, 8.49], [10.88, 3.13, 7.63], [7.23, 5.44, 1.89], [6.84, 11.22, 4.64], [9.83, 7.4, 10.33], [6.04, 9.11, 7.9], [5.42, 1.57, 10.75], [5.93, 2.05, 8.29], [8.09, 9.01, 4.6], [1.73, 1.25, 0.86], [9.19, 10.93, 2.41], [10.53, 9.1, 3.69], [0.04, 0.4, 3.79], [11.24, 1.01, 6.32], [7.12, 0.64, 1.18], [2.34, 4.59, 8.8], [8.32, 9.28, 8.74], [8.86, 3.75, 9.03], [6.52, 4.35, 7.32], [6.63, 11.03, 9.35], [10.69, 9.96, 9.43], [1.72, 10.58, 10.42], [5.15, 5.36, 0.31], [3.33, 9.39, 3.78], [1.75, 3.96, 11.08], [5.22, 6.62, 8.21], [7.45, 6.69, 6.83], [5.66, 9.05, 4.7], [0.37, 3.24, 2.2], [9.01, 0.92, 4.93], [3.87, 10.43, 6.27], [9.32, 4.3, 2.81], [1.49, 7.97, 2.5], [5.11, 5.89, 5.73], [2.52, 5.43, 6.33], [2.71, 6.3, 10.56], [10.75, 2.94, 4.62], [3.94, 7.47, 1.78], [7.82, 5.51, 4.56], [0.37, 5.69, 9.89], [6.43, 2.08, 5.77], [7.88, 2.8, 11.15], [11.13, 6.43, 0.99], [1.72, 10.41, 7.85], [3.19, 6.54, 4.08], [5.97, 3.07, 1.55]], "P": [[7.18, 10.11, 8.23], [6.87, 9.82, 4.13], [10.49, 6.18, 10.92], [0.51, 1.9, 7.47], [1.87, 5.1, 10.12]], "Si": [[5.74, 2.95, 6.97], [10.68, 10.48, 2.83], [5.42, 0.93, 9.28], [6.61, 2.02, 0.52], [6.06, 5.88, 7.03], [3.61, 5.98, 2.66], [0.78, 10.73, 9.14], [9.23, 3.46, 10.57], [3.57, 6.37, 5.62], [3.33, 10.3, 7.82], [9.39, 8.07, 4.14], [7.7, 1.06, 5.91], [8.59, 6.02, 5.89], [1.67, 10.92, 0.76], [8.35, 5.56, 3.02], [5.84, 4.69, 1.59], [10.84, 3.99, 3.34], [9.24, 3.43, 7.52], [4.07, 9.23, 5.2], [5.01, 8.12, 8.8], [2.86, 8.73, 2.37], [10.55, 1.36, 4.85], [7.92, 10.54, 1.49]]}}, "density": {"method": "The volume that VASP's r²SCAN+rVV10 gave after the learned potential's quench.", "known_error": "It was 4% from the measured density (root mean square) in 45 oxide glasses and dense films.", "g_per_cm3": 2.32}, "thermal_conductivity": {"method": "Calculated by the harmonic theory of Allen and Feldman, in r²SCAN+rVV10 without spin, by our plane-wave PAW DFT code. That relaxed the cell's atoms again at its volume, to 0.003 eV/Å, and found its force constants by perturbation theory, at 500 eV and Γ. They were interpolated to 4×4×4 wavevectors, with the long-ranged forces of the Born charges. A mode's diffusivity sums its couplings to the others by the heat flux, and we gave that sum's delta function a Gaussian's standard deviation of 1.5 meV, which is four spacings of the lower half of the modes. The modes have Bose–Einstein statistics, and the structure is frozen at every temperature. Anharmonicity, the long free paths of sound waves, any electrons' heat and a film's interfaces are left out.", "known_error": "It usually reads low, and it failed its check on films. For about 55 bulk oxide glasses at room temperature, it gave a median 0.8 of the measured value, and 0.65 to 1.1 for eight in ten. About a quarter of those were measured as diffusivities, which we multiplied by our own heat capacities. For 19 oxide and nitride films the median was 0.8 too, but that range was 0.5 to 1.6, and it predicted the changes between one laboratory's films no better than assuming none. In–Zn and In–Ga–Zn oxides read 0.45 to 0.75, and no oxide of Hf or Zr could be checked. Other temperatures are nearly unchecked, and the cold values can be much lower still, as Si₃N₄'s was at 100 K.", "at_300_k_w_per_m_k": 0.968, "along_x_y_and_z_at_300_k_w_per_m_k": [0.821, 1.11, 0.971], "by_temperature_w_per_m_k": {"100 K": 0.488, "150 K": 0.677, "200 K": 0.806, "250 K": 0.898, "300 K": 0.968, "400 K": 1.06, "500 K": 1.13, "600 K": 1.17}}, "dielectric_response": {"method": "Perturbation theory in r²SCAN+rVV10 by our DFT code, on a shifted 2×2×2 mesh, with the ions' part from the harmonic modes at Γ. One soft mode can dominate that part in a cell.", "known_error": "These weren't themselves checked against measurements. In 356 oxide cells both constants were a median 2% above those of a method in VASP, whose static constant erred by about 25% against measured oxides. That one was 1.6 to 1.8 times too high for five of nine films with much La or Zr, and only 0.4 to 0.6 of the four highest measured constants, those of Nb₂O₅, SrTa₂O₆, LaLuO₃ and a bismuth borate.", "electronic_dielectric_constant": 2.21, "static_dielectric_constant": 4.17, "mean_born_charges_e": {"Al": 2.8, "O": -1.61, "P": 3.58, "Si": 3.22}}, "run_times": ["r²SCAN+rVV10 relaxation, perturbation theory with a field and Allen–Feldman sums in our DFT code (99 atoms): 398 s on 16 vCPUs (AMD EPYC)."]}